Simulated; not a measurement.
{"formula": "KSrMnCl6", "space_group": "C2/c", "property": "Bader charges", "method": {"name": "r²SCAN+U+rVV10 (U = 1.7 eV on Mn), with Bader's analysis of the density", "program": "our DFT code", "known_error": "In our tests on over 100 crystals, our DFT code's and VASP's mean charges of an element differed by 0.01 e in the median, and by about 0.3 e at most, in perchlorates, where our DFT code's match a calculation with all the electrons."}, "notes": ["Sites are numbered by element in the order of the structure's list, and are given only where an element's atoms differ by 0.05 e or more.", "A Bader charge is not an oxidation state: in a salt it's usually smaller, and in an alloy it also counts how the atoms share the space.", "Our own script averages the atoms' charges, and gives any maximum of the density on a bond between two like atoms of a non-metal or metalloid to those atoms.", "The remaining notes are on the crystal's structure and ground state.", "In our tests on five chlorides and bromides, the gap in r²SCAN with a U was up to 1.5 eV too narrow.", "r²SCAN+U+rVV10 can choose the wrong magnetic order, or give one to a crystal that really has none."], "caution": "The crystal's structure or ground state is in some doubt; see the notes after the results.", "values": {"mean_charges_e": {"K": 0.87, "Sr": 1.64, "Mn": 1.63, "Cl": -0.69}, "charges_of_unlike_sites_e": {"Cl1": -0.65, "Cl2": -0.65, "Cl3": -0.77}, "mean_basin_volumes_Å3": {"K": 21.5, "Sr": 19.3, "Mn": 9.5, "Cl": 34.4}}, "structure": {"cell": {"a": 7.241, "b": 11.787, "c": 12.295, "beta": 93.01}, "sites": [["K", "4a", 0, 0, 0], ["Sr", "4e", 0, 0.3208, 0.25], ["Mn", "4e", 0, 0.6641, 0.25], ["Cl", "8f", 0.1297, 0.4755, 0.8644], ["Cl", "8f", 0.1488, 0.1979, 0.8588], ["Cl", "8f", 0.2203, 0.1651, 0.3709]], "relaxed_in": "r²SCAN+U+rVV10 (U = 1.7 eV on Mn)", "starting_structure": "a calculated one from the Alexandria database"}, "ground_state": {"method": "r²SCAN+U+rVV10", "program": "our DFT code", "energy_above_hull_meV_per_atom": 84, "magnetic_order": "ferromagnetic", "kind_of_order_is_decided_in_this_method": false}, "notes_on_the_results": {"notes": ["The basins leave out 2% of the cell, where the density is under 0.001 electrons per bohr³.", "The remaining notes are on the crystal's structure and ground state.", "The crystal's relaxation began in space group P-31c with 18 atoms in the primitive cell, and didn't keep that symmetry.", "The magnetic order is undecided, since the lowest states are too close to rank with confidence."]}, "run_times": {"this_property": ["Our DFT code, r²SCAN+U+rVV10 single point with Bader charges (18 atoms, 108 k-points, spin-polarised): 68 s on 16 vCPUs (Intel Xeon)."]}}